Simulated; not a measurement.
{"formula": "Sc4RuAg", "space_group": "P4/mmm", "property": "magnetic ordering temperature, exchange couplings and magnons", "method": {"name": "r²SCAN linear response, with a classical Monte Carlo", "program": "The DFT code and UppASD 6.0.2"}, "notes": ["The spins are turned slightly, with all the electrons free to relax, and the energy is mapped on E = −Σ J e·e over pairs of unit vectors, so a positive J favours parallel spins.", "The response is on a k-mesh of 1,125 points, with 72 empty bands and a smearing of 0.1 eV.", "The model leaves out anisotropy, which can hold a collinear order against a small gain.", "The Curie–Weiss temperature is much rougher than an ordering temperature, and can have the wrong sign where couplings compete.", "A coupling's neighbours are the number of such pairs that an atom of its first site has, on average.", "An element's sites are numbered as they come in the structure."], "caution": "Some of these results are doubtful; see the notes after them.", "structure": {"cell": {"a": 3.273, "c": 11.492}, "sites": [["Sc", "2g", 0, 0, 0.339], ["Sc", "2h", 0.5, 0.5, 0.131], ["Ru", "1a", 0, 0, 0], ["Ag", "1d", 0.5, 0.5, 0.5]], "relaxed_in": "r²SCAN", "starting_structure": "a calculated one from the Alexandria database"}, "values": {"neel_temperature_K": null, "mean_field_temperature_K": null, "curie_weiss_temperature_K": 193, "model_keeps_the_order": false, "magnon_bandwidth_meV": null, "mean_spins_with_what_they_induce_μB": {"Sc1": 1.07}, "chief_couplings": [{"pair": "Sc1–Sc1", "distance_Å": 3.27, "neighbours": 4, "spins": "parallel", "J_meV": 27.3}, {"pair": "Sc1–Sc1", "distance_Å": 3.7, "neighbours": 1, "spins": "opposed", "J_meV": -5.6}, {"pair": "Sc1–Sc1", "distance_Å": 4.63, "neighbours": 4, "spins": "parallel", "J_meV": -9.6}, {"pair": "Sc1–Sc1", "distance_Å": 4.94, "neighbours": 4, "spins": "opposed", "J_meV": 1.6}, {"pair": "Sc1–Sc1", "distance_Å": 6.55, "neighbours": 4, "spins": "parallel", "J_meV": -6.3}, {"pair": "Sc1–Sc1", "distance_Å": 7.32, "neighbours": 8, "spins": "parallel", "J_meV": 1.2}, {"pair": "Sc1–Sc1", "distance_Å": 7.79, "neighbours": 1, "spins": "opposed", "J_meV": -4.1}, {"pair": "Sc1–Sc1", "distance_Å": 10.69, "neighbours": 8, "spins": "opposed", "J_meV": -1.4}]}, "ground_state": {"method": "r²SCAN", "program": "dft", "energy_above_hull_meV_per_atom": 79, "magnetic_order": "antiferromagnetic", "kind_of_order_is_decided_in_this_method": false}, "notes_on_the_results": {"notes": ["In this calculation it is a metal. The moment on Sc2 (0.15 μB) counts as induced, and not as a spin.", "All of one atom's couplings add up to: Sc1 +61.5 meV. In such a sum each counts as positive where it favours this order. The model fades them out between 7 and 14 Å, and each sum is of the faded ones, though the chief couplings are given whole. In the model, parallel spins lie 5.8 meV per spin above this order, with the structure held.", "Cooled in UppASD, the model ends in another collinear order, 5.0 meV per spin below this order. That gain is 14.0% of the cooled state's energy. In that state the Sc1–Sc1 pairs at 3.70 Å that are opposed in this order have a mean cosine of +1.00, and the Sc1–Sc1 pairs at 4.94 Å that are opposed in this order have a mean cosine of +1.00.", "In a classical Monte Carlo (UppASD) the cooled state orders at 133 K, against 276 K in mean field. Since that state isn't the collinear order that was calculated, neither of its temperatures is given as a value. Couplings from small turns may not hold so far from the calculated order, so they suggest only that turning some spins would lower it. Moments this small change their size as they turn, which the model leaves out, so the temperatures may be wrong by a factor of two or more.", "The remaining notes are on the crystal's structure and ground state.", "The magnetic order is undecided, since a last start reached a state below the one that is given, and no other orders were tried there. DFT often gives a metal weak moments that the real one lacks, so this one's may not be real.", "Against the structure on which the magnetic orders were first compared, the lowest one's relaxation strains the crystal by up to 3.2% and shifts atoms by up to 0.06 Å.", "Relaxed from the opposed order's symmetrised structure and larger moments, the crystal reaches a state with parallel spins that lies 17.1 meV per magnetic atom below the state that is given. That shifts atoms by up to 0.03 Å, and the gain includes any tilts or other moves that come with it."]}, "run_times": {"this_property": ["r²SCAN single point (6 atoms, 128 k-points, spin-polarised, light settings): 12 s on 4 vCPUs (AMD EPYC).", "r²SCAN single point with exchange couplings (6 atoms, 1,125 k-points, spin-polarised): 17 min on 16 vCPUs (AMD EPYC).", "UppASD, classical Heisenberg Monte Carlo temperature scan with the model's ground state (2 spins and 196 couplings per cell, supercells of some thousands of spins): 39 s on 16 vCPUs (Intel Xeon).", "Together these used 4.8 vCPU-hours."]}}